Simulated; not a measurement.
{"formula": "PbFe2Cl6", "space_group": "C2/c", "property": "relaxed structure and formation energy", "method": {"name": "r²SCAN+U+rVV10 (U = 2.5 eV on Fe)", "program": "dft", "known_error": "On oxides and halides with a U in our tests, it missed measured formation enthalpies by 0.03 eV per atom and volumes by 2% on average. Its competing phases and elements may have used any of our builds. Put on one zero, their energies agreed within 0.13 meV per atom in nine of ten, but about one magnetic run in fifty ended in another state."}, "notes": ["A learned potential took the relaxation's first steps, and DFT finished it. No distortion of lower symmetry was looked for, except any that an order of spins or orbitals brings, so the crystal may be unstable against one.", "The values with spin–orbit coupling rest on a further run, with no atom moved and the spins started along c. All the others leave it out. In our tests on four compounds of Pb, formation energies lay 0.12 eV per atom below measured enthalpies on average without the coupling, and 0.03 below with it.", "The hull is built from a list of measured and predicted phases of these elements, in the same method. Most of those were relaxed by a learned potential and then loosely by DFT, which in a few left the potential's cell as it was.", "The energies of the metals with a U, and of O₂, F₂ and Cl₂, each have a shift that is fitted to measured formation enthalpies.", "A label such as Cl1 counts that element's sites, in the structure's order.", "The formation energy is relative to fcc Pb, Fe's fitted energy and Cl₂'s fitted energy.", "Our list of phases has no other structure of this formula, so none was compared.", "In our tests on five chlorides and bromides, the gap in r²SCAN with a U was up to 1.5 eV too narrow.", "With spin–orbit coupling a gap in r²SCAN+U+rVV10 is usually too narrow, so it needn't be nearer the real one than the gap without.", "r²SCAN+U+rVV10 can choose the wrong magnetic order, or give one to a crystal that really has none."], "caution": "Some of these results are doubtful; see the notes after them.", "structure": {"cell": {"a": 13.539, "b": 10.698, "c": 6.872, "beta": 107.88}, "sites": [["Pb", "4e", 0, 0.1612, 0.25], ["Fe", "8f", 0.2056, 0.4282, 0.2257], ["Cl", "8f", 0.1157, 0.0547, 0.6473], ["Cl", "8f", 0.1134, 0.2806, 0.009], ["Cl", "8f", 0.1593, 0.388, 0.5241]], "relaxed_in": "r²SCAN+U+rVV10 (U = 2.5 eV on Fe)", "before_relaxation": {"source": "a calculated one from the Alexandria database", "space_group": "C2/c", "cell": {"a": 13.248, "b": 12.322, "c": 6.946, "beta": 103.23}, "sites": [["Pb", "4e", 0, 0.1233, 0.25], ["Fe", "8f", 0.1972, 0.4231, 0.28], ["Cl", "8f", 0.1232, 0.0761, 0.6496], ["Cl", "8f", 0.1331, 0.2682, 0.1196], ["Cl", "8f", 0.1425, 0.4328, 0.5708]]}}, "values": {"formation_energy_eV_per_atom": -1.173, "energy_above_hull_meV_per_atom": 102, "band_gap_eV": 2.91, "gap_is_direct": false, "least_direct_gap_eV": 2.93, "density_g_per_cm3": 3.73, "volume_Å3_per_atom": 26.31, "magnetic_order": "antiferromagnetic", "kind_of_order_is_decided_in_this_method": true, "net_moment_μB_per_formula_unit": 0.0, "formation_energy_with_spin_orbit_eV_per_atom": -1.137, "band_gap_with_spin_orbit_eV": 2.56, "dimensions_of_bonding": 3, "is_polar": false, "nearest_neighbours_Å": {"Fe–Cl": 2.26, "Pb–Cl": 2.88}, "neighbours": {"Pb": "8 Cl (6 at 2.88 to 2.99 and 2 at 3.40 Å)", "Fe": "4 Cl at 2.26 to 2.38 Å [FeCl₄ tetrahedron, angles 102 to 127°]", "Cl1": "1 Fe at 2.31 Å and 2 Pb at 2.93 and 2.99 Å", "Cl2": "1 Fe at 2.26 Å and 1 Pb at 2.88 Å (Fe–Cl–Pb 102°)", "Cl3": "2 Fe at 2.36 and 2.38 Å (105° apart) and 1 Pb at 3.40 Å"}, "shortest_distances_of_other_pairs_Å": {"Fe–Fe": 3.76}, "lowest_mixture_of_other_formulas": [{"formula": "FeCl2", "space_group": "C2/m", "share_of_atoms": 0.667, "formation_energy_eV_per_atom": -1.217, "structure_is_from": "the Materials Project"}, {"formula": "PbCl2", "space_group": "Pnma", "share_of_atoms": 0.333, "formation_energy_eV_per_atom": -1.389, "structure_is_from": "the Materials Project"}], "energy_above_that_mixture_meV_per_atom": 102}, "notes_on_the_results": {"notes": ["The crystal's relaxation moved far from the starting structure.", "Through its 8 Cl, Pb shares edges with 2 Pb and 2 Fe, and corners with 6 Fe. Through its 4 Cl, Fe shares an edge with 1 Pb, and corners with 3 Pb and 2 Fe (Fe–Cl–Fe 105°).", "Occupations of the d shells' natural orbitals, out of 1 for each spin, with U = 2.5 eV on Fe: Fe, majority 1.00 × 3, 0.99 × 2 and minority 0.99, 0.13, 0.07, 0.06, 0.05.", "The electrons with a U may settle in several states, and this is the lowest that a search found in this cell.", "The band gap is indirect, from Γ to the zone-boundary point k = (0.5, 0.5, 0). The least direct gap lies at the zone-boundary point k = (0.5, 0.5, 0). Here k is in the reciprocal axes of the conventional cell."]}, "run_times": {"relaxation_and_ground_state": ["The learned potential PET-OMat, first guess at the structure, which DFT may not use (18 atoms): 16 s on 4 vCPUs (AMD EPYC).", "r²SCAN+U+rVV10 single point, 15 runs (spin-polarised): from 11 s (36 atoms, 6 k-points, light settings) to 52 s (18 atoms, 12 k-points, light settings) on 16 vCPUs (Intel Xeon), summing to 4.9 min.", "r²SCAN+U+rVV10 single point, 7 runs (18 atoms, light settings): from 16 s (12 k-points) to 32 s (18 k-points, spin-polarised) on 4 vCPUs (Intel Xeon), summing to 2.7 min.", "r²SCAN+U+rVV10 search for the lowest filling of the orbitals, 2 runs (18 atoms, 9 k-points, spin-polarised, light settings): 1.7 to 15 min each on 4 vCPUs (Intel Xeon).", "r²SCAN+U+rVV10 relaxation, 4 runs (18 atoms, spin-polarised): from 25 s (24 k-points, 4 steps) to 2.5 min (105 k-points, 4 steps) on 16 vCPUs (Intel Xeon), summing to 4.7 min.", "r²SCAN+U+rVV10 single point with band energies, 3 runs (18 atoms, spin-polarised): from 18 s (12 k-points, bands at 11 k-points) to 1.9 min (105 k-points, bands at 68 k-points) on 16 vCPUs (Intel Xeon), summing to 3.6 min.", "r²SCAN+U+rVV10+SOC single point with band energies, 2 runs (18 atoms, 12 k-points): 55 s (with a search for the band edges over many further k-points) and 69 s (bands at 11 k-points) on 16 vCPUs (Intel Xeon).", "Together these used 5.4 vCPU-hours."]}}